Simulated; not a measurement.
{"formula": "Cs2Cu3CoF12", "space_group": "P1", "property": "magnetic ordering temperature, exchange couplings and magnons", "method": {"name": "r²SCAN+U (U = 3 eV on Cu and 2.3 eV on Co) fit to collinear orders' energies, with a classical Monte Carlo", "program": "The DFT code and UppASD 6.0.2", "known_error": "On oxides and fluorides with a U it was mostly too low, and came within a quarter of the measured ordering temperature for 7 of 9 in our first test but only 1 of 11 in a second, where it gave 0.1 to 2 times the measured one, and it was far too high for a ferromagnetic iodide."}, "notes": ["These values belong to the calculated collinear order, which may well not be the real one, and another order would have others.", "The couplings are from the energies of collinear orders, with the relaxed crystal held. 22 runs were made, in cells of up to 72 atoms. The k-meshes have 16 to 32 points.", "The Curie–Weiss temperature is much rougher than an ordering temperature, and can have the wrong sign where couplings compete.", "With a U the couplings and magnons may still be too strong. Classical spins order too low, which can hide that in the temperature.", "An element's sites are numbered as they come in the structure.", "The remaining notes are on the crystal's structure and ground state.", "The crystal's structure is within 0.1 Å of space group P-1.", "In our tests on five chlorides and bromides, the gap in r²SCAN with a U was up to 1.5 eV too narrow. We have tested no fluoride, whose gap may be several eV too narrow.", "r²SCAN+U can choose the wrong magnetic order, or give one to a crystal that really has none.", "Where Cu is beyond divalent, the gap and the moments can be false: r²SCAN with a U gave both to LaCuO₃, whose films are paramagnetic metals (Wang et al., arXiv:2504.07369, 2025).", "With a U, an order of the d orbitals can distort a crystal far more than it really does."], "values": {"neel_temperature_K": null}, "structure": {"cell": {"a": 7.133, "b": 7.236, "c": 7.245, "alpha": 91.53, "beta": 118.93, "gamma": 118.38}, "sites": [["Cs", "1a", 0, 0, 0], ["Cs", "1a", 0.4902, 0.2357, 0.7321], ["Cu", "1a", 0.2438, 0.6175, 0.3646], ["Cu", "1a", 0.7429, 0.618, 0.3646], ["Cu", "1a", 0.7438, 0.1171, 0.365], ["Co", "1a", 0.2434, 0.6174, 0.8643], ["F", "1a", 0.0211, 0.7017, 0.7199], ["F", "1a", 0.1139, 0.5408, 0.054], ["F", "1a", 0.374, 0.6943, 0.6757], ["F", "1a", 0.4665, 0.5335, 0.0101], ["F", "1a", 0.4922, 0.9552, 0.4222], ["F", "1a", 0.4985, 0.5441, 0.4341], ["F", "1a", 0.5131, 0.9285, 0.0601], ["F", "1a", 0.6148, 0.299, 0.2819], ["F", "1a", 0.8784, 0.9388, 0.4525], ["F", "1a", 0.9747, 0.3061, 0.6702], ["F", "1a", 0.9879, 0.6881, 0.2969], ["F", "1a", 0.9943, 0.2795, 0.3066]], "relaxed_in": "r²SCAN+U (U = 3 eV on Cu and 2.3 eV on Co)", "starting_structure": "a calculated one from the Alexandria database"}, "ground_state": {"method": "r²SCAN+U", "program": "dft", "energy_above_hull_meV_per_atom": 0, "magnetic_order": "antiferromagnetic"}, "notes_on_the_results": {"notes": ["Without a U, this fit gave KCuF₃ five times its measured temperature, so with spins on Cu none of the figures below is given as a value.", "They are fitted to E = −Σ J e·e over pairs of unit vectors, so a positive J favours parallel spins. There are 16 couplings, out to 6.2 Å, which take in those of longer bonds. Of the couplings, 6 are too small to tell from none, and taken as none. The fit misses the energies by 1.2 meV per spin, where those energies span 46 meV per spin. So large a misfit could hide weak couplings that matter, so the results are rough. The spins are Cu3 2.0, Cu2 1.0, Cu1 1.0 and Co 4.0 μB, by the orders' net moments.", "The chief couplings in meV, each with the first atom's number of such neighbours and how their spins lie: Cu2–Cu1 −4.5 (1 at 3.56 Å, parallel), −5.2 (1 at 3.58 Å, opposed); Cu3–Cu2 −11.4 (1 at 3.61 Å, parallel), −13.0 (1 at 3.63 Å, opposed); Cu1–Co −11.5 (1 at 3.62 Å, opposed), −9.6 (1 at 3.62 Å, opposed); Cu3–Co −26.6 (1 at 3.67 Å, opposed), −23.3 (1 at 3.67 Å, opposed); Cu3–Cu1 +9.2 (1 at 3.68 Å, parallel), +8.9 (1 at 3.68 Å, parallel).", "All of one atom's couplings add up to: Cu3 +69.6, Cu2 +2.23, Cu1 +39.9, Co +71.1 meV. In such a sum each counts as positive where it favours this order. In the model, parallel spins lie 45 meV per spin above this order, with the structure held.", "Cooled in UppASD, the model ends in another collinear order, 8.0 meV per spin below this order. That gain is 25.9% of the cooled state's energy. In that state the Cu2–Cu1 pairs at 3.56 Å that are parallel in this order have a mean cosine of −1.00, and the Cu3–Cu2 pairs at 3.61 Å that are parallel in this order have a mean cosine of −1.00.", "In a classical Monte Carlo (UppASD) the cooled state orders at 144 K, against 264 K in mean field. That state isn't the collinear order that was calculated. The Curie–Weiss temperature is −178 K for these classical spins.", "With the same couplings, quantum spins that all had one S would have mean-field and Curie–Weiss temperatures (S + 1)/S times as large as these classical ones. But the model's moments differ in size, and if the real spins do too, no such factor holds.", "The remaining notes are on the crystal's structure and ground state.", "The crystal's relaxation began in space group R-3m with 18 atoms in the primitive cell, and didn't keep that symmetry."]}, "run_times": {"this_property": ["r²SCAN+U single point, 22 runs (spin-polarised): from 38 s (36 atoms, 32 k-points) to 3.2 min (72 atoms, 16 k-points) on 16 vCPUs, summing to 34 min.", "UppASD, classical Heisenberg Monte Carlo temperature scan with the model's ground state (8 spins and 20 couplings per cell, supercells of some thousands of spins): 25 s on 16 vCPUs (Intel Xeon).", "Together these used 9.2 vCPU-hours."]}}